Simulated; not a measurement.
{"series": "Gases through monolayer 1T-HfS₂ with one S vacancy in the upper face", "what_changes": "the gas", "about": "These values are gathered from the members' own records, and the series may have further members that aren't given here. A pair of members is compared in the methods that have both. The methods disagree on it if two put it in opposite orders, each by more than any stated margin, and it's otherwise too close to tell if one is within that margin. Signs are counted likewise. A percentage is null where the mean size is within the margin. Agreement between methods doesn't show that they're right.", "quantities": [{"quantity": "the highest saddle on the lowest way through that was found, over the free gas and the empty sheet (negative where it's no barrier to a molecule that comes from the gas), in eV", "methods_and_checks": ["Plane-wave PAW DFT in VASP 6.6.1, on a neutral, free-standing sheet. r²SCAN+rVV10 (in TaS₂ and NbS₂, rev-vdW-DF2) relaxed the minima and paths, which the learned potential PET-MAD-S 1.6 proposed, and the other functionals are single points at its structures. Energies are static, with no zero-point terms. This kind missed four of its five marks against measurements, in r²SCAN+rVV10, one of them only for want of two rates. The barriers out of bilayer silica's cage for Ar, Kr and Xe are 1% under, 11% over and 22% over those that we infer from release temperatures on Ru (Zhong et al., Adv. Funct. Mater. 29, 1806583), so their rise from Ar to Xe is 57% too steep. Ten wells on graphene are 19% deeper in all than values scaled from graphite's, and neon's twice as deep. Three wells' heights are within 4%. Of twelve measured limits on rates through perfect sheets, ten are met, and for two we have no rate. We found no measured barrier for a known vacancy, boundary or hole, so those are unchecked. The search can miss a lower path or minimum. Eight random cases were searched again, harder and from another seed: seven gave the same within 2 meV, and one a top 16% higher. In cells 1.8 times as large, three cases on graphene and h-BN had tops and wells within 7%. The other functionals are at the main one's lattice constant, so part of their spread is strain. In graphene and h-BN, RPBE gains about 0.8 eV for each Å by which the sheet's bonds lengthen in all, which can be most of a low barrier, and rev-vdW-DF2 a third of that. On the chalcogenides that turns the relaxations' noise into up to 0.01 eV, or all of helium's well. "], "members": [{"member": "He", "r²SCAN+rVV10": 2.27, "HSE06+D3(BJ)": 2.22, "rev-vdW-DF2": 2.22, "RPBE+D3(0)": 2.34}, {"member": "Ne", "r²SCAN+rVV10": 3.52, "HSE06+D3(BJ)": 3.64, "rev-vdW-DF2": 3.49, "RPBE+D3(0)": 3.83}], "agreement": {"margin": 0.05, "all methods": {"on_each_member's_sign": {"agree": 2, "disagree": 0}, "on_each_pair's_order": {"agree": 1, "disagree": 0}}, "HSE06+D3(BJ) against r²SCAN+rVV10": {"on_each_member's_sign": {"agree": 2, "disagree": 0}, "on_each_pair's_order": {"agree": 1, "disagree": 0}, "mean_difference": 0.035, "mean_absolute_difference_as_percent_of_the_mean_size": 2.9, "mean_absolute_difference_in_changes_between_members_as_percent_of_their_mean_size": 13.6}, "rev-vdW-DF2 against r²SCAN+rVV10": {"on_each_member's_sign": {"agree": 2, "disagree": 0}, "on_each_pair's_order": {"agree": 1, "disagree": 0}, "mean_difference": -0.04, "mean_absolute_difference_as_percent_of_the_mean_size": 1.4, "mean_absolute_difference_in_changes_between_members_as_percent_of_their_mean_size": 1.6}, "RPBE+D3(0) against r²SCAN+rVV10": {"on_each_member's_sign": {"agree": 2, "disagree": 0}, "on_each_pair's_order": {"agree": 1, "disagree": 0}, "mean_difference": 0.19, "mean_absolute_difference_as_percent_of_the_mean_size": 6.6, "mean_absolute_difference_in_changes_between_members_as_percent_of_their_mean_size": 19.2}}}, {"quantity": "the lowest unbonded minimum that was found at the opening before any hump of the way through, from above, over the free gas and the empty sheet (negative where it binds), in eV", "methods_and_checks": ["Plane-wave PAW DFT in VASP 6.6.1, on a neutral, free-standing sheet. r²SCAN+rVV10 (in TaS₂ and NbS₂, rev-vdW-DF2) relaxed the minima and paths, which the learned potential PET-MAD-S 1.6 proposed, and the other functionals are single points at its structures. Energies are static, with no zero-point terms. This kind missed four of its five marks against measurements, in r²SCAN+rVV10, one of them only for want of two rates. The barriers out of bilayer silica's cage for Ar, Kr and Xe are 1% under, 11% over and 22% over those that we infer from release temperatures on Ru (Zhong et al., Adv. Funct. Mater. 29, 1806583), so their rise from Ar to Xe is 57% too steep. Ten wells on graphene are 19% deeper in all than values scaled from graphite's, and neon's twice as deep. Three wells' heights are within 4%. Of twelve measured limits on rates through perfect sheets, ten are met, and for two we have no rate. We found no measured barrier for a known vacancy, boundary or hole, so those are unchecked. The search can miss a lower path or minimum. Eight random cases were searched again, harder and from another seed: seven gave the same within 2 meV, and one a top 16% higher. In cells 1.8 times as large, three cases on graphene and h-BN had tops and wells within 7%. The other functionals are at the main one's lattice constant, so part of their spread is strain. In graphene and h-BN, RPBE gains about 0.8 eV for each Å by which the sheet's bonds lengthen in all, which can be most of a low barrier, and rev-vdW-DF2 a third of that. On the chalcogenides that turns the relaxations' noise into up to 0.01 eV, or all of helium's well. "], "members": [{"member": "He", "r²SCAN+rVV10": -0.021, "HSE06+D3(BJ)": -0.036, "rev-vdW-DF2": -0.027, "RPBE+D3(0)": -0.04}, {"member": "Ne", "r²SCAN+rVV10": -0.131, "HSE06+D3(BJ)": -0.065, "rev-vdW-DF2": -0.06, "RPBE+D3(0)": -0.069}], "agreement": {"margin": 0.02, "all methods": {"on_each_member's_sign": {"agree": 2, "disagree": 0}, "on_each_pair's_order": {"agree": 1, "disagree": 0}}, "HSE06+D3(BJ) against r²SCAN+rVV10": {"on_each_member's_sign": {"agree": 2, "disagree": 0}, "on_each_pair's_order": {"agree": 1, "disagree": 0}, "mean_difference": 0.0255, "mean_absolute_difference_as_percent_of_the_mean_size": 53.3, "mean_absolute_difference_in_changes_between_members_as_percent_of_their_mean_size": 73.6}, "rev-vdW-DF2 against r²SCAN+rVV10": {"on_each_member's_sign": {"agree": 2, "disagree": 0}, "on_each_pair's_order": {"agree": 1, "disagree": 0}, "mean_difference": 0.0325, "mean_absolute_difference_as_percent_of_the_mean_size": 50.7, "mean_absolute_difference_in_changes_between_members_as_percent_of_their_mean_size": 70.0}, "RPBE+D3(0) against r²SCAN+rVV10": {"on_each_member's_sign": {"agree": 2, "disagree": 0}, "on_each_pair's_order": {"agree": 1, "disagree": 0}, "mean_difference": 0.0215, "mean_absolute_difference_as_percent_of_the_mean_size": 53.3, "mean_absolute_difference_in_changes_between_members_as_percent_of_their_mean_size": 73.6}}}]}